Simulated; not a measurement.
{"formula": "Ca2MnRh2", "space_group": "Immm", "property": "magnetic moments under pressure", "method": {"name": "r²SCAN, from cells of slightly less and more volume with the shape and atoms relaxed, at 0 K", "program": "dft", "known_error": "In our tests of r²SCAN on three strongly magnetic metals, the net moment's fall with pressure was within 12% of the measured one in two of them, but three times too small in YFe₂, and in 29 crystals whose d ln m/d ln V was 1 or more, another meta-GGA found no magnetic order in half, and typically differed by a factor of two in the rest."}, "notes": ["The remaining notes are on the crystal's structure and ground state.", "r²SCAN can give a metal moments that are too large, or that the real one lacks, and can choose the wrong order."], "structure": {"cell": {"a": 4.083, "b": 5.694, "c": 8.862}, "sites": [["Ca", "4i", 0, 0, 0.2979], ["Mn", "2b", 0, 0.5, 0.5], ["Rh", "4g", 0, 0.2643, 0]], "relaxed_in": "r²SCAN", "starting_structure": "a calculated one from the Alexandria database"}, "values": {"log_moment_slope_with_log_volume": 0.28, "hydrostatic_bulk_modulus_GPa": 76.5}, "ground_state": {"method": "r²SCAN", "program": "dft", "energy_above_hull_meV_per_atom": 0, "magnetic_order": "antiferromagnetic"}, "notes_on_the_results": {"notes": ["With 2% less and more volume (steps of 0.02 in ln V), and the shape and atoms relaxed, in the same magnetic order, the pressure changes by +1.59 and −1.46 GPa, which is a bulk modulus of 76.5 GPa. Each 1% of volume changes a by 0.28%, b by 0.23% and c by 0.49%.", "The integral of the spin density's size, which is 0.98 μB per atom, changes by −0.57% when squeezed and by +0.55% when stretched, so d ln m/d ln V is 0.28."]}, "run_times": {"this_property": ["r²SCAN relaxation in a fixed cell, 7 runs (10 atoms, 432 k-points, spin-polarised): from 23 s (2 steps) to 37 s (3 steps) on 16 vCPUs (AMD EPYC), summing to 3.5 min."]}}